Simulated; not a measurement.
{"series": "one dangling bond's passivants (at H104, a dangling bond on Si, backed by two Si and one Ge) in a stack of HfO₂/SiO₂ on Si₀.₅Ge₀.₅(001), by the passivant", "what_changes": "the passivant", "about": "These values are gathered from the members' own records, and the series may have further members that aren't given here. A pair of members is compared in the methods that have both. The methods disagree on it if two put it in opposite orders, each by more than any stated margin, and it's otherwise too close to tell if one is within that margin. Signs are counted likewise. A percentage is null where the mean size is within the margin. Agreement between methods doesn't show that they're right.", "quantities": [{"quantity": "the binding energy against the free atoms or radicals, in eV, with the Fermi level at mid-gap in Si₀.₅Ge₀.₅", "methods_and_checks": ["Plane-wave PAW DFT, with waves that fade out about a cutoff of 510 eV and end at 561, the one k-point (¼, ¼, ¼) and 0.01 eV of Gaussian smearing. The meta-GGA r²SCAN and the screened hybrid HSE06 each relaxed all the atoms, at a fixed lattice. The learned potential PET-MAD proposed the forms. Each defect is in its lowest held charge, and a group such as OH is whole unless a note says otherwise. A layer's band edges are calculated apart, in the same functional on a k-mesh, and lined up by the potential at its inner atoms. They are the bulk material's, and lack a thin layer's confinement, though a monolayer's are those of the lone sheet. A crystal's have r²SCAN's shift from spin–orbit coupling, which nothing else has, and a glass's lie in the tails of its bands. Against 10 measured activation energies of H₂'s reaction with dangling bonds and of the H's loss, with zero-point terms, HSE06 was 0.35 eV off on average (16% of their size). That missed our marks, but beat predicting no change between like cases. The others' mean misses were: HISS 0.36 eV (17%), r²SCAN 0.39 eV (18%). At the Si and Ge of a channel, its barriers counted from H₂ in the gas were on average 0.33 eV too low (21%), and its energies to free an H atom 0.48 eV too high (18%). Some of the measured barriers count from H₂ dissolved in the oxide, which could move that first error by 0.1 eV (6%) either way. Those are all in Si, SiGe, SiC or SiO₂, and no other material's, passivant's or step's energy was checked. r²SCAN's anharmonic X–H stretches were on average 2.6% from 12 measured ones, some of them on free surfaces. That failed our check, as it did no better between like cases than predicting no change. Against 10 measured levels of dangling bonds at Si and SiC under SiO₂, HSE06 was 0.58 eV off on average (28% of the gap). That failed our check, as it did no better between like cases than predicting no change. On Si its +1/0 levels were on average 0.31 eV too low (28%), and its 0/−1 levels 0.13 eV too high (12%). On SiC those of a C adatom over a second-layer C, which may not be the measured centre, were 2.01 eV too high (62%). Against 46 measured levels of main-group defects in bulk crystals, placed in the middle of such stacks' channels, HSE06 gave a value for 43, and was 0.13 eV off on average (7% of the gap). That missed our marks, but beat predicting no change between like cases. Against 24 measured levels of transition metals placed likewise, HSE06 was 0.18 eV off on average (13% of the gap). That passed our check. Against 9 measured levels in insulators, which are less surely assigned, HSE06 gave a value for 7, and was 0.54 eV off on average (8% of the insulator's calculated gap), mostly too low. That missed our marks, but beat predicting no change between like cases. Against 36 measured valence offsets at insulators, HSE06 was 0.73 eV off on average (36% of their size), mostly too low. That missed our marks, but beat predicting no change between like cases. HSE06's isotropic hyperfine couplings were a median of 22% from 9 measured ones. That missed our marks, but beat predicting no change between like cases. For HfO₂/SiO₂ on Si₀.₅Ge₀.₅(001), the HSE06 barrier for holes from amorphous HfO₂ into amorphous SiO₂, as a mean over its interfaces, is 0.54 eV (53%) under the median of 2 laboratories' measurements. For HfO₂/SiO₂ on Si₀.₅Ge₀.₅(001), the HSE06 barrier for electrons from Si₀.₅Ge₀.₅ into amorphous SiO₂, as a mean over its interfaces, is 0.75 eV (24%) under one laboratory's measurement. "], "members": [{"member": "Cl", "note": "At mid-gap HSE06 has the charge −1 when bare, and 0 with the passivant. The stack was built round an H atom at this site, so a larger passivant may have less room than one that was there as the insulator grew.", "HSE06": 3.97, "HISS": 4.07, "r²SCAN": 4.03}, {"member": "F", "note": "At mid-gap HSE06 has the charge −1 when bare, and 0 with the passivant. The stack was built round an H atom at this site, so a larger passivant may have less room than one that was there as the insulator grew.", "HSE06": 5.61, "HISS": 5.78, "r²SCAN": 5.68}, {"member": "H", "note": "At mid-gap HSE06 has the charge −1 when bare, and 0 with the passivant.", "HSE06": 3.39, "HISS": 3.52, "r²SCAN": 3.35}, {"member": "OH", "note": "At mid-gap HSE06 has the charge −1 when bare, and 0 with the passivant. The stack was built round an H atom at this site, so a larger passivant may have less room than one that was there as the insulator grew.", "HSE06": 4.59, "HISS": 4.73, "r²SCAN": 4.6}], "agreement": {"margin": 0.05, "all methods": {"on_each_member's_sign": {"agree": 4, "disagree": 0}, "on_each_pair's_order": {"agree": 6, "disagree": 0}}, "HISS against HSE06": {"on_each_member's_sign": {"agree": 4, "disagree": 0}, "on_each_pair's_order": {"agree": 6, "disagree": 0}, "mean_difference": 0.135, "mean_absolute_difference_as_percent_of_the_mean_size": 3.1, "mean_absolute_difference_in_changes_between_members_as_percent_of_their_mean_size": 3.0}, "r²SCAN against HSE06": {"on_each_member's_sign": {"agree": 4, "disagree": 0}, "on_each_pair's_order": {"agree": 6, "disagree": 0}, "mean_difference": 0.025, "mean_absolute_difference_as_percent_of_the_mean_size": 1.0, "mean_absolute_difference_in_changes_between_members_as_percent_of_their_mean_size": 5.2}}}, {"quantity": "the energy that passivation takes up, in eV, with atoms exchanged with their elements and the Fermi level at mid-gap in Si₀.₅Ge₀.₅", "methods_and_checks": ["Plane-wave PAW DFT, with waves that fade out about a cutoff of 510 eV and end at 561, the one k-point (¼, ¼, ¼) and 0.01 eV of Gaussian smearing. The meta-GGA r²SCAN and the screened hybrid HSE06 each relaxed all the atoms, at a fixed lattice. The learned potential PET-MAD proposed the forms. Each defect is in its lowest held charge, and a group such as OH is whole unless a note says otherwise. A layer's band edges are calculated apart, in the same functional on a k-mesh, and lined up by the potential at its inner atoms. They are the bulk material's, and lack a thin layer's confinement, though a monolayer's are those of the lone sheet. A crystal's have r²SCAN's shift from spin–orbit coupling, which nothing else has, and a glass's lie in the tails of its bands. Against 10 measured activation energies of H₂'s reaction with dangling bonds and of the H's loss, with zero-point terms, HSE06 was 0.35 eV off on average (16% of their size). That missed our marks, but beat predicting no change between like cases. The others' mean misses were: HISS 0.36 eV (17%), r²SCAN 0.39 eV (18%). At the Si and Ge of a channel, its barriers counted from H₂ in the gas were on average 0.33 eV too low (21%), and its energies to free an H atom 0.48 eV too high (18%). Some of the measured barriers count from H₂ dissolved in the oxide, which could move that first error by 0.1 eV (6%) either way. Those are all in Si, SiGe, SiC or SiO₂, and no other material's, passivant's or step's energy was checked. r²SCAN's anharmonic X–H stretches were on average 2.6% from 12 measured ones, some of them on free surfaces. That failed our check, as it did no better between like cases than predicting no change. Against 10 measured levels of dangling bonds at Si and SiC under SiO₂, HSE06 was 0.58 eV off on average (28% of the gap). That failed our check, as it did no better between like cases than predicting no change. On Si its +1/0 levels were on average 0.31 eV too low (28%), and its 0/−1 levels 0.13 eV too high (12%). On SiC those of a C adatom over a second-layer C, which may not be the measured centre, were 2.01 eV too high (62%). Against 46 measured levels of main-group defects in bulk crystals, placed in the middle of such stacks' channels, HSE06 gave a value for 43, and was 0.13 eV off on average (7% of the gap). That missed our marks, but beat predicting no change between like cases. Against 24 measured levels of transition metals placed likewise, HSE06 was 0.18 eV off on average (13% of the gap). That passed our check. Against 9 measured levels in insulators, which are less surely assigned, HSE06 gave a value for 7, and was 0.54 eV off on average (8% of the insulator's calculated gap), mostly too low. That missed our marks, but beat predicting no change between like cases. Against 36 measured valence offsets at insulators, HSE06 was 0.73 eV off on average (36% of their size), mostly too low. That missed our marks, but beat predicting no change between like cases. HSE06's isotropic hyperfine couplings were a median of 22% from 9 measured ones. That missed our marks, but beat predicting no change between like cases. For HfO₂/SiO₂ on Si₀.₅Ge₀.₅(001), the HSE06 barrier for holes from amorphous HfO₂ into amorphous SiO₂, as a mean over its interfaces, is 0.54 eV (53%) under the median of 2 laboratories' measurements. For HfO₂/SiO₂ on Si₀.₅Ge₀.₅(001), the HSE06 barrier for electrons from Si₀.₅Ge₀.₅ into amorphous SiO₂, as a mean over its interfaces, is 0.75 eV (24%) under one laboratory's measurement. "], "members": [{"member": "Cl", "note": "At mid-gap HSE06 has the charge −1 when bare, and 0 with the passivant. The stack was built round an H atom at this site, so a larger passivant may have less room than one that was there as the insulator grew.", "HSE06": -2.66, "HISS": -2.86, "r²SCAN": -2.74}, {"member": "F", "note": "At mid-gap HSE06 has the charge −1 when bare, and 0 with the passivant. The stack was built round an H atom at this site, so a larger passivant may have less room than one that was there as the insulator grew.", "HSE06": -4.83, "HISS": -5.14, "r²SCAN": -4.82}, {"member": "H", "note": "At mid-gap HSE06 has the charge −1 when bare, and 0 with the passivant.", "HSE06": -1.12, "HISS": -1.25, "r²SCAN": -1.02}, {"member": "N in place of the Si", "note": "At mid-gap HSE06 has the charge −1 when bare, and 0 with the passivant.", "HSE06": -0.01, "HISS": 0.03, "r²SCAN": -0.07}, {"member": "OH", "note": "At mid-gap HSE06 has the charge −1 when bare, and 0 with the passivant. The stack was built round an H atom at this site, so a larger passivant may have less room than one that was there as the insulator grew.", "HSE06": -4.2, "HISS": -4.5, "r²SCAN": -4.15}], "agreement": {"margin": 0.05, "all methods": {"on_each_member's_sign": {"agree": 4, "disagree": 0, "too_close_to_tell": 1}, "on_each_pair's_order": {"agree": 10, "disagree": 0}}, "HISS against HSE06": {"on_each_member's_sign": {"agree": 4, "disagree": 0, "too_close_to_tell": 1}, "on_each_pair's_order": {"agree": 10, "disagree": 0}, "mean_difference": -0.18, "mean_absolute_difference_as_percent_of_the_mean_size": 7.6, "mean_absolute_difference_in_changes_between_members_as_percent_of_their_mean_size": 6.8}, "r²SCAN against HSE06": {"on_each_member's_sign": {"agree": 4, "disagree": 0, "too_close_to_tell": 1}, "on_each_pair's_order": {"agree": 10, "disagree": 0}, "mean_difference": 0.004, "mean_absolute_difference_as_percent_of_the_mean_size": 2.3, "mean_absolute_difference_in_changes_between_members_as_percent_of_their_mean_size": 3.7}}}]}